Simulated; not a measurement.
{"formula": "C8H4Cl2S8", "space_group": "C2/m", "property": "Bader charges", "method": {"name": "r²SCAN+rVV10, with Bader's analysis of the density", "program": "our DFT code", "known_error": "In our tests on over 100 crystals, our DFT code's and VASP's mean charges of an element differed by 0.01 e in the median, and by about 0.3 e at most, in perchlorates, where our DFT code's match a calculation with all the electrons."}, "notes": ["Sites are numbered by element in the order of the structure's list, and are given only where an element's atoms differ by 0.05 e or more.", "A Bader charge is not an oxidation state: in a salt it's usually smaller, and in an alloy it also counts how the atoms share the space.", "Our own script averages the atoms' charges, and gives any maximum of the density on a bond between two like atoms of a non-metal or metalloid to those atoms.", "Electrons between the atoms, as in an electride, count as an atom's unless the density has a maximum there."], "caution": "The crystal's structure or ground state is in some doubt; see the notes after the results.", "structure": {"cell": {"a": 14.411, "b": 8.146, "c": 11.862, "beta": 103.87}, "sites": [["C", "4i", 0.0248, 0, 0.3065], ["C", "4i", 0.0846, 0, 0.4178], ["C", "4i", 0.1846, 0, 0.09], ["C", "4i", 0.3319, 0, 0.778], ["C", "8j", 0.076, 0.0852, 0.8898], ["C", "8j", 0.1945, 0.0849, 0.6072], ["H", "4i", 0.1659, 0, 0.1739], ["H", "4i", 0.263, 0, 0.1059], ["H", "4i", 0.3539, 0, 0.8728], ["H", "4i", 0.396, 0, 0.7442], ["S", "8j", 0.0133, 0.1813, 0.7661], ["S", "8j", 0.1381, 0.1862, 1.0116], ["S", "8j", 0.1235, 0.1813, 0.4894], ["S", "8j", 0.2373, 0.3159, 0.2721], ["Cl", "4i", 0.3265, 0, 0.3909], ["Cl", "4i", 0.427, 0, 0.1127]], "relaxed_in": "r²SCAN+rVV10", "starting_structure": "a measured one from the Crystallography Open Database"}, "values": {"mean_charges_e": {"C": -0.33, "H": 0.13, "S": 0.43, "Cl": -0.66}, "charges_of_unlike_sites_e": {"C1": -0.37, "C2": -0.36, "C3": -0.27, "C4": -0.24, "C5": -0.35, "C6": -0.33, "H1": 0.1, "H2": 0.18, "H3": 0.14, "H4": 0.11, "S1": 0.51, "S2": 0.37, "S3": 0.53, "S4": 0.3}, "mean_basin_volumes_Å3": {"C": 9.8, "H": 5.2, "S": 21.3, "Cl": 31.4}}, "ground_state": {"method": "r²SCAN+rVV10", "program": "our DFT code", "energy_above_hull_meV_per_atom": 257, "magnetic_order": "none"}, "notes_on_the_results": {"notes": ["The remaining notes are on the crystal's structure and ground state.", "The crystal's relaxation moved far from the starting structure.", "Its volume ends 9% smaller and its cell's b ends 8% shorter than in the measured structure from which it began. The calculation leaves out thermal and zero-point expansion.", "The ground state's Fermi level lies about 0.9 eV below a gap of about 1.2 eV, with 4 holes between them for every 44 atoms."]}, "run_times": {"this_property": ["Our DFT code, r²SCAN+rVV10 single point with Bader charges (44 atoms, 144 k-points): 73 s on 16 vCPUs (Intel Xeon)."]}}